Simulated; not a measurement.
{"series": "Selective deposition: MoO₂Cl₂ [dichlorodioxomolybdenum] on a layer of each inhibitor on bare Cu(100)", "what_changes": "the inhibitor", "about": "These values are gathered from the members' own records, and the series may have further members that aren't given here. A pair of members is compared in the methods that have both. The methods disagree on it if two put it in opposite orders, each by more than any stated margin, and it's otherwise too close to tell if one is within that margin. Signs are counted likewise. A percentage is null where the mean size is within the margin. Agreement between methods doesn't show that they're right.", "quantities": [{"quantity": "the whole precursor's adsorption energy on the full layer, in eV", "methods_and_checks": ["Plane-wave PAW DFT on slabs in the DFT code. Learned potentials proposed the structures, r²SCAN+rVV10 converged them, and any other method is a single point on those. Energies have no zero-point terms. Each member has the fastest of its searched reactions, by transition-state theory at 250 °C and 10 Pa, so the sort can change along the series. A product can fall back until its by-product leaves, or until a further step uses it up, which is assumed to take a second. An H atom that splits off an arriving molecule on a metal is assumed not to return. The layer is one packing in a small periodic cell, on an ideal slab, and a missing molecule repeats in every cell. A real layer has a range of gaps, and boundaries and dirt, and can spread aside to make room. A co-reactant can also change it, as by hydrolysing a silane's remaining ligands. So these numbers don't say whether a real film grows. No barrier in a layer has been checked against a measurement. Forty cases on layers were searched again, from another seed and with twice the effort. In r²SCAN+rVV10, 76 bound states moved by 0.06 eV on average (5% of the binding), and three were lower by 0.2 to 0.9 eV. 126 reactions' tops moved by 0.15 eV (13% of their mean distance from the gas's level): 12 were lower by 0.2 to 1.3 eV, and 14 higher by 0.2 to 1.0. So the fastest rate at 250 °C moved over a hundredfold on 17 of 75 faces. Both searches share their potentials and their rules for sites, and can miss the same path. These are calculated steps on ideal slabs, and no forecast of whether or where a film grows, even where the methods agree. A rule that we built on such steps called 22 of 50 published cases of selective deposition rightly (44%), where always saying “no selectivity” gets 25."], "members": [{"member": "SiMe₃(NMe₂) [(dimethylamino)trimethylsilane]", "r²SCAN+rVV10": -1.87, "rev-vdW-DF2": -1.2, "optB88-vdW": -1.41}, {"member": "aniline", "r²SCAN+rVV10": -0.67, "rev-vdW-DF2": -0.56, "optB88-vdW": -0.77}]}, {"quantity": "the energy of the fastest reaction's top on the full layer, from the reactants, in eV"}, {"quantity": "the energy of the fastest reaction's top on the layer with one molecule missing, from the reactants, in eV"}]}